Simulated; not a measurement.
{"material": "amorphous Al₆₁Mg₂₃Sr₁₆ oxynitride with 47% N", "nominal_atomic_percent": {"Al": 29.66, "Mg": 11.18, "N": 24.15, "O": 27.23, "Sr": 7.78}, "how_its_cells_were_made": "The learned potential PET-MAD-S 1.6 cooled 6 melts of about 101 atoms (starting temperature 3400 to 3700 K) at 75 to 81 K/ps, with its pressure corrected to DFT's, to 45% of their starting temperature, and then to 300 K in a few ps. VASP, in r²SCAN+rVV10 without spin, then relaxed each glass's atoms and volume at 0 K. Springs kept the hot anions from pairing. So fast a quench leaves more disorder than a real glass has, and the composition may really crystallise or unmix.", "cell": "Number 4 of 6. One cell's values scatter about the glass's.", "atoms_in_the_cell": {"Al": 31, "Mg": 11, "N": 25, "O": 28, "Sr": 8}, "structure": {"method": "A learned potential's quench, last relaxed in r²SCAN+rVV10 by our DFT code.", "cubic_cell_side_angstrom": 10.938, "positions_angstrom": {"Al": [[10.25, 10.2, 4.18], [1.71, 1.57, 8.91], [4.72, 1.93, 9.69], [1.98, 6.05, 5.91], [5.91, 6.24, 1.78], [5.68, 4.1, 10.9], [0.04, 4.37, 7.71], [5.11, 6.36, 6.53], [2.5, 3.01, 0.48], [1.65, 8.26, 4.26], [8.94, 6.88, 0.55], [2.91, 10.78, 4.61], [7.31, 7.6, 6.82], [6.3, 6.93, 9.69], [4.09, 4.46, 4.42], [10.38, 6.21, 5.6], [1.07, 5.82, 10.26], [9.11, 7.4, 3.12], [2.27, 2.23, 3.43], [1.65, 10.55, 10.44], [5.83, 0.67, 4.4], [8.21, 0.17, 6.75], [3.67, 0.6, 7.08], [8.8, 4.9, 2.93], [8.49, 5.9, 8.34], [6.38, 3.35, 2.68], [4.95, 8.38, 3.93], [4.73, 10.07, 9.67], [9.76, 9.98, 1.29], [9.6, 2.42, 8.72], [0.82, 7.84, 0.9]], "Mg": [[9.73, 8.68, 6.19], [1.97, 9.98, 2.19], [4.58, 1.2, 1.57], [8.86, 3.97, 0.29], [7.36, 9.24, 4.93], [0.34, 0.45, 7.0], [4.05, 7.92, 0.29], [6.54, 5.59, 4.4], [7.66, 1.13, 10.2], [1.45, 2.74, 5.92], [0.42, 4.33, 3.67]], "N": [[3.49, 1.99, 8.3], [4.93, 7.76, 2.19], [7.83, 6.26, 2.09], [0.44, 2.51, 7.9], [10.69, 6.37, 0.45], [1.05, 10.63, 8.72], [7.82, 9.32, 6.98], [9.83, 0.02, 5.78], [9.03, 6.76, 6.78], [6.04, 7.43, 5.27], [9.18, 4.22, 8.33], [5.57, 0.54, 10.51], [0.87, 7.54, 5.75], [5.2, 4.8, 2.93], [5.31, 5.88, 10.93], [0.63, 4.73, 5.96], [6.08, 1.61, 2.88], [0.53, 9.69, 0.7], [6.36, 6.37, 7.91], [9.16, 8.74, 4.24], [10.0, 5.91, 3.82], [8.15, 6.9, 9.89], [2.98, 0.64, 2.9], [1.87, 1.47, 10.76], [8.35, 1.18, 8.24]], "O": [[0.99, 5.64, 8.54], [9.16, 8.36, 1.54], [5.96, 9.89, 3.82], [5.24, 4.72, 5.77], [8.55, 10.57, 0.19], [2.0, 3.43, 2.13], [3.33, 8.96, 4.53], [9.39, 2.32, 10.49], [5.55, 8.53, 10.05], [5.78, 3.34, 9.3], [0.6, 2.38, 4.09], [4.45, 0.46, 5.47], [1.64, 7.86, 2.5], [1.08, 9.94, 4.03], [2.18, 7.21, 10.74], [3.39, 6.42, 6.98], [7.63, 3.99, 3.93], [7.02, 3.63, 0.98], [2.14, 4.5, 10.64], [4.28, 2.93, 0.35], [4.12, 10.1, 8.01], [7.14, 1.03, 5.56], [3.12, 3.05, 4.74], [2.11, 0.59, 6.09], [2.82, 5.74, 4.37], [3.25, 9.73, 10.7], [9.76, 0.12, 2.69], [9.72, 3.7, 2.11]], "Sr": [[2.95, 5.78, 1.93], [6.91, 3.16, 7.16], [9.26, 9.46, 9.17], [3.54, 4.63, 8.64], [10.86, 1.8, 1.33], [6.61, 9.73, 1.42], [8.99, 1.93, 4.17], [2.26, 8.48, 8.0]]}}, "density": {"method": "The volume that VASP's r²SCAN+rVV10 gave after the learned potential's quench.", "known_error": "It was 4% from the measured density (root mean square) in 45 oxide glasses and dense films.", "g_per_cm3": 3.3}, "thermal_conductivity": {"method": "Calculated by the harmonic theory of Allen and Feldman, in r²SCAN+rVV10 without spin, by our plane-wave PAW DFT code. That relaxed the cell's atoms again at its volume, to 0.003 eV/Å, and found its force constants by perturbation theory, at 500 eV and Γ. They were interpolated to 4×4×4 wavevectors, with the long-ranged forces of the Born charges. A mode's diffusivity sums its couplings to the others by the heat flux, and we gave that sum's delta function a Gaussian's standard deviation of 1.3 meV, which is four spacings of the lower half of the modes. The modes have Bose–Einstein statistics, and the structure is frozen at every temperature. Anharmonicity, the long free paths of sound waves, any electrons' heat and a film's interfaces are left out.", "known_error": "It usually reads low, and it failed its check on films. For about 55 bulk oxide glasses at room temperature, it gave a median 0.8 of the measured value, and 0.65 to 1.1 for eight in ten. About a quarter of those were measured as diffusivities, which we multiplied by our own heat capacities. For 19 oxide and nitride films the median was 0.8 too, but that range was 0.5 to 1.6, and it predicted the changes between one laboratory's films no better than assuming none. In–Zn and In–Ga–Zn oxides read 0.45 to 0.75, and no oxide of Hf or Zr could be checked. Other temperatures are nearly unchecked, and the cold values can be much lower still, as Si₃N₄'s was at 100 K.", "at_300_k_w_per_m_k": 1.1, "along_x_y_and_z_at_300_k_w_per_m_k": [1.02, 1.14, 1.13], "by_temperature_w_per_m_k": {"100 K": 0.463, "150 K": 0.704, "200 K": 0.88, "250 K": 1.01, "300 K": 1.1, "400 K": 1.21, "500 K": 1.28, "600 K": 1.31}}, "dielectric_response": {"method": "Perturbation theory in r²SCAN+rVV10 by our DFT code, on a shifted 2×2×2 mesh, with the ions' part from the harmonic modes at Γ. One soft mode can dominate that part in a cell.", "known_error": "These weren't themselves checked against measurements. In 356 oxide cells both constants were a median 2% above those of a method in VASP, whose static constant erred by about 25% against measured oxides. That one was 1.6 to 1.8 times too high for five of nine films with much La or Zr, and only 0.4 to 0.6 of the four highest measured constants, those of Nb₂O₅, SrTa₂O₆, LaLuO₃ and a bismuth borate.", "electronic_dielectric_constant": 3.62, "static_dielectric_constant": 11.8, "mean_born_charges_e": {"Al": 2.44, "Mg": 1.94, "N": -2.36, "O": -2.07, "Sr": 2.49}}, "run_times": ["r²SCAN+rVV10 relaxation, perturbation theory with a field and Allen–Feldman sums in our DFT code (103 atoms): 436 s on 16 vCPUs (AMD EPYC)."]}